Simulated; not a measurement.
{"formula": "MgV4O4(PO4)4", "space_group": "P-1", "property": "orbital make-up of the electronic states", "method": {"name": "r²SCAN+U (U = 1 eV on V), with Löwdin's projections of the states", "program": "our DFT code", "known_error": "In our tests on eleven compounds of Cr to Ni, VASP's U, which acts on other orbitals than our DFT code's, gave the d states 1 to 9 points more of the valence edge, in one made the lowest empty state another band's, and moved the d states' centre up by up to 0.4 eV and the anion's p down by up to 0.6 in the five where those were compared, while another choice of orbitals often changes a share by 10 to 60% of itself."}, "notes": ["Our DFT code projects the states on free atoms' orbitals, made orthogonal by Löwdin's method, and our own script averages over energy, so counts and shares are approximate.", "A shell's centre is the mean energy of the middle 80% of its filled states, over all its element's atoms, and its marks are the means around their 10% and 90% points. Its count includes its share of the bonds, so a formally empty shell has one too.", "What a shell has below the lowest energy that is counted, as in the 2s bands of N, O and F, is left out, so its count can be short.", "Energies are from the valence-band top, and states are counted down to −12 eV. A shell may have gaps between its marks, so its centre is a mean and needn't be a level. Weight in a distant band can pull a mark far out, and the centre too.", "The U lowers the filled states of the shell that it acts on and raises the empty ones, so these figures depend on its size.", "The shares of the highest filled and the lowest empty state are means over any states that are degenerate with them. Those within 0.3 eV can differ, since a flatter band nearby can outweigh that state.", "The rest of the states lies in shells that aren't named, such as most elements' outer s, or in no orbital, as between the atoms. Most metals' empty p shells aren't projected on, so their neighbours' counts and shares take in part of that weight.", "The remaining notes are on the crystal's structure and ground state.", "r²SCAN+U can choose the wrong magnetic order, or give one to a crystal that really has none.", "A U can give moments to a compound with one d electron that really has none, as it does the metal SrVO₃, and VO₂, whose ions really pair."], "caution": "The crystal's structure or ground state is in some doubt; see the notes after the results.", "structure": {"cell": {"a": 5.15, "b": 7.225, "c": 10.042, "alpha": 99.47, "beta": 104.2, "gamma": 109.72}, "sites": [["Mg", "1a", 0, 0, 0], ["V", "1b", 0, 0, 0.5], ["V", "1c", 0, 0.5, 0], ["V", "2i", 0.2123, 0.2712, 0.2709], ["P", "2i", 0.1399, 0.4408, 0.7076], ["P", "2i", 0.4606, 0.0566, 0.7951], ["O", "2i", 0.0187, 0.785, 0.375], ["O", "2i", 0.0449, 0.4444, 0.3446], ["O", "2i", 0.1023, 0.3192, 0.0818], ["O", "2i", 0.1949, 0.4587, 0.8674], ["O", "2i", 0.1937, 0.9793, 0.8447], ["O", "2i", 0.2109, 0.1686, 0.4153], ["O", "2i", 0.351, 0.0682, 0.1727], ["O", "2i", 0.3503, 0.027, 0.6332], ["O", "2i", 0.3547, 0.718, 0.1279], ["O", "2i", 0.4287, 0.5198, 0.6766]], "relaxed_in": "r²SCAN+U (U = 1 eV on V)", "starting_structure": "a calculated one from the Alexandria database"}, "values": {"filled_shells": {"V 3d": {"electrons_per_atom": 2.9, "centre_eV": -4.52, "lower_mark_eV": -7.7, "upper_mark_eV": -1.0}, "P 3p": {"electrons_per_atom": 1.0, "centre_eV": -6.63, "lower_mark_eV": -7.7, "upper_mark_eV": -3.5}, "O 2p": {"electrons_per_atom": 4.9, "centre_eV": -4.18, "lower_mark_eV": -7.7, "upper_mark_eV": -1.9}}, "shares_within_0.3_eV_of_the_valence_band_top_percent": {"V 3d": 64, "O 2p": 33, "P 3p": 1, "the rest": 2}, "shares_within_0.3_eV_of_the_conduction_band_bottom_percent": {"V 3d": 78, "O 2p": 19, "P 3p": 1, "the rest": 2}, "shares_of_the_highest_filled_state_percent": {"V 3d": 60, "O 2p": 38, "the rest": 2}, "shares_of_the_lowest_empty_state_percent": {"V 3d": 81, "O 2p": 15, "P 3p": 1, "the rest": 2}, "other_spins_edge_below_the_valence_band_top_eV": 1.42, "other_spins_edge_above_the_conduction_band_bottom_eV": 0.37, "top_and_bottom_have_opposite_spins": false}, "ground_state": {"method": "r²SCAN+U", "program": "our DFT code", "energy_above_hull_meV_per_atom": 62, "magnetic_order": "ferromagnetic", "kind_of_order_is_decided_in_this_method": false}, "notes_on_the_results": {"notes": ["The remaining notes are on the crystal's structure and ground state.", "The magnetic order is undecided, since the lowest states are too close to rank with confidence.", "The electrons with a U may settle in several states, and this is the lowest that a search found in this cell."]}, "run_times": {"this_property": ["Our DFT code, r²SCAN+U single point with density of states (29 atoms, 105 k-points, 648-point k-mesh for the density of states, spin-polarised): 7.3 min on 16 vCPUs (AMD EPYC)."]}}